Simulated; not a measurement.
{"property": "migration barrier of a dopant or an impurity", "host": "SiO2", "host_structure": "α-quartz", "guest": "Ga", "defect": "interstitial Ga", "charge": 3, "unpaired_electrons": 0, "choice_of_charge": "A rough first look in r²SCAN tried the charges +3 and +1. This one was taken as the lowest of those over part of the gap. It needn't be the stable one at a given Fermi level.", "definition": "The highest point of the lowest path that was found on which the guest can travel without end in at least one direction, counted from the defect's lowest form (a form is a relaxed local minimum), at a fixed charge and spin. As for diffusion in equilibrium, the path needn't pass through that form, though a guest that starts there has to get out of it first. The guest may take a host atom's site while that atom stays beside it (within 3.3 Å for the lowest form, unless the path has a lower one, and about 4.7 Å on the way, or 0.3 Å more in the larger cell). It leaves out the energy to form the defect, and any trapping at others.", "method": "Plane-wave PAW DFT in our DFT code, on the host's r²SCAN lattice, with the supercell fixed and all atoms free. Forms were relaxed from many starts and joined by climbing-image elastic bands, in r²SCAN at 420 eV, in 72 sites with one mean-value k-point. The search then went on from its low forms and hops in 243 sites with the Γ point. In all it took 72 relaxations and 34 bands in r²SCAN. r²SCAN's barrier is from single points on the deciding structures, at 520 eV with one mean-value k-point. HSE06's adds to each of those the change from r²SCAN to HSE06 in the 72-site cell, where both relaxed the forms and the bands. HSE06 had no search of its own. The barrier has no spin polarisation. Single points at 420 eV, with the searches' k-points, then tested the lowest form and the highest saddle against r²SCAN's triplet and, if that lay under 2.5 eV above, against a start with opposite spins. Warnings about magnetism can come from those. A charged cell has a uniform background, and no correction, which would nearly cancel in a barrier. There is no zero-point, thermal, spin–orbit or added dispersion term.", "known_errors": "Against measured barriers of interstitials, r²SCAN missed 13 in covalent semiconductors, mostly silicon, by 0.11 eV on average (at worst 0.75 too low); 5 of H, Li and He in TiO₂, SnO₂ and In₂O₃ by 0.42 eV on average (at worst 1.15 too low); and 10 loosely measured ones, most in nitrides, by 0.43 eV on average (at worst 1.15 too low). HSE06 did about as well. None was of a halogen or in HfO₂, ZrO₂ or Al₂O₃, and a measured barrier can include trapping or be along a harder direction. The search can miss a lower form or path. A second one, with other random starts and twice the effort, moved 3 of 97 barriers by over 0.1 eV. VASP, on the same structures, came within 0.02 eV of 18 r²SCAN barriers of closed-shell defects in hosts with a gap, on average, and 0.11 at worst.", "migration_barrier_eV": {"r2SCAN": 0.11, "HSE06": 0.13}, "r2SCAN_barrier_is_for_travel": "along [0 0 1]", "directions": {"about": "These are r²SCAN's as relaxed, and those by extent count from form A. Directions and planes are in the conventional cell, and stand for their equivalents, which together may span more dimensions than one path does. All but the lowest had a lighter search, and so are upper bounds.", "r2SCAN_barriers_by_extent_of_travel_eV": {"along [0 0 1]": 0.11, "in all three dimensions": 1.6}}, "path": {"about": "Structures and energies here are r²SCAN's as relaxed, before the final single points, and energies count from form A. A letter stands for all of a form's copies by symmetry, and a hop may be taken either way. Up to five of the lowest forms are listed, with those on the path. Other atoms than those named may lie well off their sites.", "forms": {"A": {"r2SCAN_energy_eV": 0.0, "is": "Ga between the sites. Nearest to the guest are 4 O at 1.87 to 1.88 Å."}, "B": {"r2SCAN_energy_eV": 0.1, "is": "Ga between the sites. Nearest to the guest are 2 O at 1.90 to 1.91 Å and 4 O at 2.12 to 2.15 Å."}, "C": {"r2SCAN_energy_eV": 0.33, "is": "Ga between the sites. Nearest to the guest are 6 O at 1.97 to 2.08 Å."}}, "hops": [{"hop": 1, "between": ["A", "A"], "largest_moves": "Ga by 1.8 Å", "r2SCAN_energies_along_it_eV": [0.0, 0.05, 0.11, 0.11, 0.07, 0.0], "is_the_highest": true}], "a_sequence_of_hops_that_repeats": [1], "at_the_highest_saddle": "Nearest to the guest are 5 O at 1.88 to 2.19 Å."}, "r2SCAN_as_relaxed_by_sites_in_the_supercell_eV": {"72": 0.15, "243": 0.11, "72, for the larger cell's form and saddle": 0.15}, "structures": {"about": "The cells are the host's r²SCAN ones. The atoms are those within 4.5 Å of the guest, in Å from it, as r²SCAN relaxed them. The saddle needn't lie beside the lowest form.", "space_group": "P3_221 (154)", "conventional_cell_ang": [[4.921, 0.0, 0.0], [-2.46, 4.262, 0.0], [0.0, 0.0, 5.416]], "supercell_ang": [[-7.381, 12.785, 0.0], [-7.381, -12.785, 0.0], [0.0, 8.523, 16.249]], "lowest_form": ["Ga 0.00 0.00 0.00", "O 1.42 1.02 0.64", "O 1.42 -1.01 -0.66", "O -1.45 -0.66 0.99", "O -1.44 0.67 -1.01", "Si 2.64 0.00 -0.01", "Si -2.68 0.00 -0.01", "O 0.40 -1.73 2.38", "O 0.41 1.74 -2.40", "Si -1.06 -2.13 1.86", "Si -1.06 2.13 -1.88", "Si 1.39 2.30 1.86", "Si 1.39 -2.29 -1.88", "O 0.34 1.70 2.90", "O -1.02 -3.17 0.65", "O -1.02 3.17 -0.67", "O 0.34 -1.70 -2.92", "O 3.42 -0.66 1.17", "O 3.42 0.67 -1.20", "O -3.49 1.13 0.71", "O -3.49 -1.12 -0.73", "O 0.89 -3.57 -1.09", "O 0.89 3.58 1.07", "O -2.06 2.49 2.42", "O -2.06 -2.49 -2.44", "Si -1.10 2.00 3.63", "Si -1.10 -1.99 -3.65", "Si -0.06 -4.31 0.01", "Si -0.06 4.32 -0.03", "O -2.12 -2.42 2.99", "O -2.12 2.42 -3.01", "O 2.88 2.40 2.38", "O 2.88 -2.39 -2.40", "Si 1.40 -2.26 3.61"], "highest_saddle": ["Ga 0.00 0.00 0.00", "O 1.46 1.18 -0.05", "O -1.72 -0.64 0.46", "O 1.28 -0.90 -1.23", "O -1.30 0.75 -1.43", "O 0.23 -1.51 1.57", "O 0.09 1.62 1.91", "Si 2.57 0.12 -0.80", "Si -1.29 -2.11 1.21", "Si -2.70 0.14 -0.70", "Si 1.29 2.43 1.13", "O -1.20 -3.15 0.02", "Si -1.04 2.12 -2.46", "O 3.43 -0.51 0.36", "Si 1.25 -2.12 -2.49", "O 0.41 1.85 -3.08", "Si -1.22 2.03 2.87", "O -1.06 3.30 -1.38", "Si 1.27 -2.07 2.84", "O -3.56 1.27 -0.04", "O 0.80 3.74 0.41", "O -2.24 2.64 1.78", "O 0.73 -3.42 -1.74", "O -3.50 -0.91 -1.53", "O 0.25 -1.57 -3.60", "O 3.28 0.75 -2.03", "O -1.74 0.64 3.48", "O -2.20 -2.43 2.43", "O 2.68 -2.30 2.13", "O 2.67 2.59 1.87", "O 1.31 -0.94 3.96", "Si -0.18 -4.24 -0.67", "Si 3.85 -1.93 1.07"]}, "warnings_in_any_run_including_those_set_aside": {"cutoff_below_recommended": "The cutoff of 420 eV is below the recommended 500 eV.", "neb_end_point": "The last end point is at least 0.253 eV higher than another geometry on the same side of the energy maximum, so the barrier from this end point is underestimated."}, "run_times": ["a first look at one charge, with several r²SCAN relaxations side by side, in our DFT code (73 atoms): 110 s on 16 vCPUs (AMD EPYC).", "a stretch of the search, which is many r²SCAN relaxations and elastic bands, in our DFT code, 2 runs (73 to 244 atoms): 1,656 to 1,809 s each on 16 vCPUs (AMD EPYC).", "r²SCAN single point, in our DFT code, 2 runs (73 atoms): 12 to 14 s each on 16 vCPUs (AMD EPYC).", "r²SCAN single point, at the higher cutoff and on the finer mesh, in our DFT code, 3 runs (244 atoms): 44 to 60 s each on 16 vCPUs (AMD EPYC).", "relaxations in r²SCAN and then in HSE06, in our DFT code, 2 runs (73 atoms): 49 to 51 s each on 16 vCPUs (AMD EPYC).", "elastic bands in r²SCAN and then in HSE06, with their ends' relaxations, in our DFT code (73 atoms): 215 s on 16 vCPUs (AMD EPYC).", "HSE06 single point, in our DFT code (73 atoms): 32 s on 16 vCPUs (AMD EPYC).", "r²SCAN single points that test a closed shell against spin-polarised states, in our DFT code, 3 runs (73 to 244 atoms): 34 to 112 s each on 16 vCPUs (AMD EPYC)."]}